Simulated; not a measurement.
{"formula": "W2O3(PO4)2", "space_group": "Pnma", "property": "large polarons", "method": {"name": "r²SCAN, by Fröhlich's model and Feynman's solution of it, from the band masses, the Born charges and the vibrations at Γ", "program": "dft", "known_error": "In our tests on six simple semiconductors and halides, the electrons' coupling lay within 20% of the value that follows from measurements in five (listed by Devreese, arXiv:cond-mat/0004497) and was half of it in CuCl (whose measured phonon we took from memory), and holes, edges of d or f bands and compounds of Pb, Bi or Po weren't tested."}, "notes": ["Spin–orbit coupling is left out. Where an edge is made of the levels of W, other than s levels, it can change that carrier's mass severalfold, and the other values change with the mass.", "Masses are in electron masses, at the polar phonons' energy from each band edge, and α is the Fröhlich coupling. The model leaves out short-range forces, which can trap a carrier whatever its α.", "Here k is in the reciprocal vectors of the cell that is given.", "The remaining notes are on the crystal's structure and ground state.", "The gap in r²SCAN is typically 20 to 30% too narrow, by our tests."], "values": {"electron_frohlich_coupling": 4.61, "electron_polaron_binding_meV": 382, "electron_polaron_mass_m_e": null, "hole_frohlich_coupling": null, "hole_polaron_binding_meV": null, "hole_polaron_mass_m_e": null, "mean_longitudinal_polar_phonon_meV": 78}, "structure": {"cell": {"a": 15.841, "b": 6.256, "c": 8.019}, "sites": [["W", "4c", 0.0606, 0.25, 0.2356], ["W", "4c", 0.1975, 0.25, 0.597], ["P", "4c", 0.2449, 0.25, 0.003], ["P", "4c", 0.4153, 0.25, 0.5915], ["O", "4c", 0.1043, 0.25, 0.6985], ["O", "4c", 0.1525, 0.25, 0.0399], ["O", "4c", 0.157, 0.25, 0.376], ["O", "4c", 0.2617, 0.25, 0.8148], ["O", "4c", 0.3278, 0.25, 0.5176], ["O", "4c", 0.4813, 0.25, 0.453], ["O", "4c", 0.4881, 0.25, 0.1097], ["O", "8d", 0.0683, 0.5556, 0.206], ["O", "8d", 0.2095, 0.556, 0.5818]], "relaxed_in": "r²SCAN", "starting_structure": "a calculated one from the Materials Project"}, "ground_state": {"method": "r²SCAN", "program": "dft", "energy_above_hull_meV_per_atom": 0, "magnetic_order": "none"}, "notes_on_the_results": {"notes": ["ε∞ is 3.58 and ε₀ is 11.6, and 1/ε∞ − 1/ε₀, as a mean over directions, is 0.193. The longitudinal polar modes that screen most lie between 37 and 154 meV. One mean stands for them only roughly.", "Electrons, at a point near k = (0, 0.33, 0): the conductivity mass is 3.9, and α uses ⟨√m⟩² = 2.9. Summed over the polar modes, α is 4.61, and with a mean phonon of 77 meV the length √(ħ/2mω) is 4.1 Å. The polaron is bound by 382 meV, and its mass is 14. With the band's anisotropy, the coupling adds to the polaron's mass, to first order, as α = 5.11 would in a round band. By direction and band, the masses run from about 1.6 to 6.3 or more, so one mass stands for them only roughly. So heavy a carrier, with so short a length, may really be a small polaron, which this model doesn't describe. By another interpolation of the bands, summed over the whole zone with any other valleys, the conductivity mass is about 3.2 instead, so the polaron's mass counts as no value.", "Holes, at Γ: by our interpolation, one of their bands is flat, or curves the other way, in some direction, so no mass is given, and the model isn't applied.", "Each band within 0.12 eV of an edge is calculated out to 0.4 Å⁻¹ from it, and interpolated smoothly between the calculated directions. The conductivity mass is from the carriers' mean squared speed in those bands, by Boltzmann's weights. Their kT is set to two fifths of the phonons' energy, so that a parabolic band's current would be carried at that energy.", "For the coupling and the range of masses, a band is taken as a parabola in each direction, which understates α and the polaron's mass where it flattens further out. Where it doesn't reach the phonons' energy, the parabola is fitted where it comes nearest to that, and is rough. In the coupling, a split-off band counts by its Boltzmann factor at 300 K, or is left out if it's over 0.04 eV away and flat in some direction. A polaron's mass is the conductivity mass times the factor that Feynman's whole solution gives for the ellipsoid that best fits its band."]}, "run_times": {"this_property": ["r²SCAN DFPT Γ-point phonons, permittivity and Born charges with their ground state (60 atoms, 12 k-points, further k-points of its own for the field's response): 6.3 min on 16 vCPUs (AMD EPYC).", "r²SCAN single point with band energies, 2 runs (60 atoms, 12 k-points): 37 s (bands at 56 k-points) and 53 s (bands at 98 k-points) on 16 vCPUs (AMD EPYC).", "Together these used 2.1 vCPU-hours."]}}